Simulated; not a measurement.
{"formula": "C12H12Cl2N2Pt", "space_group": "C2/c", "property": "spin–orbit splittings at the band edges", "method": {"name": "r²SCAN with spin–orbit coupling", "program": "dft", "known_error": "In our tests on 11 semiconductors with no atom heavier than tellurium, r²SCAN's split-off energies were typically 5% under the measured ones (in Carrier and Wei, arXiv:cond-mat/0403409), while its gaps are usually too narrow, and its spin splittings have had only one test against measurement (Sakano et al., arXiv:1205.3005)."}, "notes": ["The bands, and so the gap, were made self-consistent with spin–orbit coupling, with no atom moved.", "The crystal has an inversion, which with time reversal keeps every level twofold, so no band's spins are split.", "Coordinates of k are in the reciprocal axes of the conventional cell.", "The remaining notes are on the crystal's structure and ground state.", "In a crystal of molecules, the gap in r²SCAN+rVV10 was typically 35 to 45% narrower than by G₀W₀ in our tests.", "With spin–orbit coupling a gap in r²SCAN+rVV10 is usually too narrow, so it needn't be nearer the real one than the gap without."], "values": {"r²SCAN_gap_without_the_coupling_eV": 2.41, "r²SCAN_gap_with_the_coupling_eV": 2.21, "valence_top_at": "Γ", "conduction_bottom_at": "near k = (0, 0.75, 0)", "valence_spin_splitting_meV": 0, "valence_spin_splitting_coefficient_α_eV_Å": 0, "conduction_spin_splitting_meV": 0, "conduction_spin_splitting_coefficient_α_eV_Å": 0}, "structure": {"cell": {"a": 12.834, "b": 9.09, "c": 11.873, "beta": 120.31}, "sites": [["N", "8f", 0.0657, 0.0369, 0.377], ["H", "8f", 0.0402, 0.3325, 0.8525], ["H", "8f", 0.1576, 0.1588, 0.5444], ["H", "8f", 0.1607, 0.3105, 0.0908], ["H", "8f", 0.1576, 0.4863, 0.745], ["H", "8f", 0.2158, 0.0249, 0.7705], ["H", "8f", 0.2345, 0.3419, 0.7156], ["Pt", "4e", 0, 0.2049, 0.25], ["C", "8f", 0.0346, 0.0988, 0.8207], ["C", "8f", 0.0676, 0.2248, 0.8969], ["C", "8f", 0.1345, 0.0478, 0.5068], ["C", "8f", 0.1365, 0.2123, 0.0312], ["C", "8f", 0.1737, 0.0745, 0.0887], ["C", "8f", 0.2463, 0.445, 0.7677], ["Cl", "8f", 0.0775, 0.385, 0.4079]], "relaxed_in": "r²SCAN+rVV10", "starting_structure": "a measured one from the Crystallography Open Database"}, "ground_state": {"method": "r²SCAN+rVV10", "program": "dft", "energy_above_hull_meV_per_atom": 192, "magnetic_order": "none"}, "notes_on_the_results": {"notes": ["Without the coupling, neither edge is a threefold level that lies clear of the other bands, so no split-off energy is given."]}, "run_times": {"this_property": ["r²SCAN single point, 2 runs (58 atoms): 7 s (64 k-points) and 9 s (18 k-points) on 16 vCPUs.", "r²SCAN single point with band energies, 2 runs (58 atoms, 18 k-points): 19 s (bands at 21 k-points) and 22 s (bands at 46 k-points) on 16 vCPUs (Intel Xeon).", "r²SCAN+SOC single point with band energies (58 atoms, 18 k-points, with a search for the band edges over many further k-points): 15 s on 16 vCPUs (AMD EPYC).", "Together these used 19 vCPU-minutes."]}}